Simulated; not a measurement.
{"formula": "SrCO3", "space_group": "Pnma", "property": "electronic permittivity and Born charges", "method": {"name": "HSE06 perturbation theory, with the ions held, on the structure from r²SCAN", "program": "dft", "known_error": "In our tests of HSE06 on 19 crystals without moments, the electronic permittivity was typically 2% from the measured one, and at worst 35% too low."}, "notes": ["The indices and the reflectance, at normal incidence, hold well below the gap and above the vibrations, and the polarisability is by Clausius and Mossotti's relation. A single permittivity is a mean over directions, and the single index and the reflectance follow from the mean electronic permittivity. The principal indices are listed lowest first, and the birefringence is their spread.", "Tensors have x along a and y in the plane of a and b, and a Born tensor is that of the atom at its site's listed position, with a row for each direction of the field. An element's sites are numbered in the structure's order.", "The structure's stability wasn't tested in HSE06.", "The remaining notes are on the crystal's structure and ground state.", "The gap in r²SCAN is typically 20 to 30% too narrow, by our tests."], "values": {"electronic_permittivity": 2.58, "refractive_index": 1.61, "principal_refractive_indices": [1.51, 1.652, 1.653], "birefringence": 0.143, "reflectance_below_the_gap": 0.054, "electronic_polarisability_Å3_per_formula_unit": 5.32, "electronic_permittivity_tensor": [[2.28, 0, 0], [0, 2.73, 0], [0, 0, 2.73]], "born_charges_e": [{"site": "Sr", "mean": 2.5, "tensor": [[2.36, 0, 0.05], [0, 2.6, 0], [-0.1, 0, 2.55]]}, {"site": "C", "mean": 2.05, "tensor": [[0.42, 0, -0.03], [0, 2.84, 0], [-0.05, 0, 2.88]]}, {"site": "O1", "mean": -1.5, "tensor": [[-0.93, 0, -0.1], [0, -1.27, 0], [-0.14, 0, -2.31]]}, {"site": "O2", "mean": -1.52, "tensor": [[-0.92, -0.09, 0.06], [-0.13, -2.08, 0.43], [0.08, 0.45, -1.56]]}]}, "measured": ["Measured: refractive index 1.61 (at 589 nm).", "Measured: refractive index 1.62 (aragonite type, average over the principal directions).", "Measured: size of the birefringence 0.148 (strontianite, at 589 nm, gamma minus alpha).", "Measured: size of the birefringence 0.15 (strontianite, single crystal, at 589 nm)."], "structure": {"cell": {"a": 5.987, "b": 5.114, "c": 8.434}, "sites": [["Sr", "4c", 0.2434, 0.25, 0.0837], ["C", "4c", 0.087, 0.25, 0.7416], ["O", "4c", 0.0963, 0.25, 0.5894], ["O", "8d", 0.0876, 0.0321, 0.8183]], "relaxed_in": "r²SCAN", "starting_structure": "a measured one from the Crystallography Open Database"}, "ground_state": {"method": "r²SCAN", "program": "dft", "energy_above_hull_meV_per_atom": 0, "magnetic_order": "none"}, "run_times": {"this_property": ["HSE06 single point (20 atoms, 12 k-points): 10 s on 16 vCPUs (AMD EPYC).", "HSE06 DFPT permittivity and Born charges with their ground state (20 atoms, 12 k-points): 3.4 min on 16 vCPUs (AMD EPYC).", "Together these used 57 vCPU-minutes."]}}